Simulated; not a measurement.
{"formula": "LiTiF5", "space_group": "C2/c", "property": "point defect", "of": {"defect": "O on F's site", "site": ["F", "4e", 0, 0.9296, 0.25]}, "method": {"name": "HSE06 supercell at one k-point, with the atoms held where r²SCAN left them after a search in PBEsol, and corrected for its size", "program": "VASP 6.6.1, with our DFT code for the band gap and the permittivities, and pydefect 0.10.1 for the correction"}, "notes": ["The remaining notes are on the crystal's structure and ground state.", "The gap of a halide in r²SCAN is typically 25 to 35% too narrow, by our tests."], "caution": "Some of these results are doubtful; see the notes after them.", "values": {"stable_charges": null, "transition_levels": null}, "structure": {"cell": {"a": 8.129, "b": 6.733, "c": 7.559, "beta": 118.66}, "sites": [["Li", "4e", 0, 0.4414, 0.25], ["Ti", "4a", 0, 0, 0], ["F", "4e", 0, 0.9296, 0.25], ["F", "8f", 0.0299, 0.2632, 0.4564], ["F", "8f", 0.2445, 0.4653, 0.861]], "relaxed_in": "r²SCAN", "starting_structure": "a calculated one from the Alexandria database"}, "ground_state": {"method": "r²SCAN", "program": "our DFT code", "energy_above_hull_meV_per_atom": 12, "magnetic_order": "none"}, "notes_on_the_results": {"notes": ["Charges from +3 to −1 were calculated, in a supercell of 70 atoms whose images lie 10.1 Å apart. There, at one mean-value k-point, away from Γ, VASP relaxed 17 defect structures with PBEsol, and then, with r²SCAN, the best at each charge that the defect held. A relaxation stops, often at its first step in the second functional, once it is predicted to gain under 4 meV more in the first or 8 meV in the second, and that gain is counted. One that runs out of steps may have up to 50 meV left. The size correction (after Kumagai and Oba) uses a static permittivity of 5 to 26 by axis. Of three sites it is on the one that is lowest at a charge of −1, by 1.36 and 1.40 eV in PBEsol. Its other charges were started only there, and on another site its levels may differ.", "VASP then ran HSE06 on five of the defect's structures and on the perfect cell, with the atoms held. Those are the states that were stable in r²SCAN or might become so, and the hybrid hasn't tested any other charge. The valence-band top is the perfect cell's highest level, moved by r²SCAN's step from its k-point to the true top, and the gap of 6.4 eV is HSE06's by our DFT code.", "Its levels in HSE06 aren't settled, since not every run finished soundly.", "Counting from the valence-band top, the study from r²SCAN's energies, in the same gap, has (+3/+2) at 0.02 eV; (+2/+1) at 0.99 eV; (+1/0) at 1.74 eV; (0/−1) at 2.66 eV. Not all of that study's levels are settled.", "These further numbers aren't settled. By HSE06's own states, at +2, +1, 0 and −1, (+2/+1) lies 1.03 eV above the valence-band top, (+1/0) lies 1.91 eV above the valence-band top and (0/−1) lies 2.63 eV above the valence-band top."], "on_the_method": {"known_error": "Only two deep acceptors' levels were checked, which were 0.06 and 0.13 eV deeper than measured."}}, "run_times": {"this_property": ["Our DFT code, r²SCAN single point (14 atoms, 63 k-points): 12 s on 4 vCPUs (Intel Xeon).", "Our DFT code, HSE06 single point with band energies (14 atoms, 32 k-points, bands at 1 k-point): 27 s on 16 vCPUs (Intel Xeon).", "Our DFT code, r²SCAN single point with band energies (14 atoms, 128 k-points, bands at 4 k-points): 10 s on 4 vCPUs (Intel Xeon).", "Our DFT code, r²SCAN DFPT Γ-point phonons, permittivity and Born charges with their ground state (14 atoms, 63 k-points, further k-points of its own for the field's response): 40 s on 16 vCPUs (Intel Xeon).", "pydefect, finite-size charge corrections, 21 runs: 2 to 4 s each on 4 vCPUs, summing to 48 s.", "Its runs, timed or not, include those on the perfect crystal, and the semilocal search for the defect's structures."]}}